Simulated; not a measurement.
{"formula": "Sr2CaAs2", "space_group": "Ibam", "property": "Bader charges", "method": {"name": "r²SCAN+rVV10, with Bader's analysis of the density", "program": "our DFT code", "known_error": "In our tests on over 100 crystals, our DFT code's and VASP's mean charges of an element differed by 0.01 e in the median, and by about 0.3 e at most, in perchlorates, where our DFT code's match a calculation with all the electrons."}, "notes": ["A Bader charge is not an oxidation state: in a salt it's usually smaller, and in an alloy it also counts how the atoms share the space.", "Our own script averages the atoms' charges, and gives any maximum of the density on a bond between two like atoms of a non-metal or metalloid to those atoms.", "The remaining notes are on the crystal's structure and ground state.", "The gap in r²SCAN+rVV10 is typically 20 to 30% too narrow, by our tests."], "caution": "The crystal's structure or ground state is in some doubt; see the notes after the results.", "structure": {"cell": {"a": 7.843, "b": 12.168, "c": 6.66}, "sites": [["Sr", "8j", 0.1412, 0.3538, 0], ["Ca", "4a", 0, 0, 0.25], ["As", "8j", 0.2485, 0.1109, 0]], "relaxed_in": "r²SCAN+rVV10", "starting_structure": "a calculated one from the Alexandria database"}, "values": {"mean_charges_e": {"Sr": 1.42, "Ca": 1.33, "As": -2.08}, "mean_basin_volumes_Å3": {"Sr": 22.4, "Ca": 15.5, "As": 49.3}}, "ground_state": {"method": "r²SCAN+rVV10", "program": "our DFT code", "energy_above_hull_meV_per_atom": 56, "magnetic_order": "none"}, "notes_on_the_results": {"notes": ["The remaining notes are on the crystal's structure and ground state.", "Learned potentials relaxed some other structures of this formula and put them higher, and DFT didn't calculate them, so one may still be lower."]}, "run_times": {"this_property": ["Our DFT code, r²SCAN+rVV10 single point with Bader charges (10 atoms, 135 k-points): 36 s on 4 vCPUs (AMD EPYC)."]}}